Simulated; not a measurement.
{"step": "CH2* → CH* + H*", "face": "C54-TiSi₂(131)", "about": "Part of a network of reactions for the thermal atomic layer deposition of TiSi2 on itself. The slab was cut from the crystal at rev-vdW-DF2's lattice (a = 4.805, b = 8.267, c = 8.541 Å), and is 7.5 Å thick, with its lowest 50% of atoms held and Si and Ti outermost. In rev-vdW-DF2 its surface energy is 10% above that of the lowest face that was tried, (111), at chemical potentials midway between those of the film's equilibria with its two neighbouring solids. In rev-vdW-DF2's tests of this slab with Cl, CO and an adatom, a finer k-mesh than the energies' moved an energy of adsorption by up to 0.01 eV (0.8%), a wider cell (where the site was the same) by 0.008 eV (0.5%), and more held layers by 0.01 eV (0.7%), where the percentages are of those energies' mean size. By rev-vdW-DF2's static energies this ending would take up more Si even at the film's Si-poor limit, so a lone fragment here binds to a face that would probably be partly covered. The film is taken to be this form of the crystal, though it may grow in another, or be amorphous.", "method": "Plane-wave PAW DFT in our DFT code. rev-vdW-DF2 made the structures and vibrations, from starts that learned potentials proposed, and r²SCAN+rVV10, optB88-vdW and RPBE are single points on those structures. optB88-vdW is close kin to rev-vdW-DF2, so their agreement shows little, and RPBE has no dispersion, so it binds large fragments too weakly. A star marks what is adsorbed. Each fragment is alone in its cell on a clean face, where a film that grows is crowded and rough. Energies are electronic, with no zero-point energy unless they say so. The slab is Ti24Si48, with its lowest 36 atoms held, in a cell of 1.11 nm² by 22.5 Å, with a dipole correction. Its k-mesh is 2×2 shifted for structures and 3×3 shifted for energies, which are extrapolated from a Gaussian smearing of 0.2 eV. Each energy had a search for lower electronic states. rev-vdW-DF2's also tested for a magnet, and the other methods have spin only where it found one. Wavenumbers are with the slab held still, so by the reduced mass the stretch of a bond to one of its atoms is too low, by up to about half where that atom is much the lighter. Reactants and products are each at their lowest found, and apart, from runs that aren't among those timed here. Atoms count as bonded within 1.22 times the sum of their covalent radii plus 0.1 Å, and hollows of different stacking aren't told apart.", "search": "The learned potential PET-MAD began 18 scans and 40 guesses with the bonds half made, and refined the lowest, which it also tried at 24 other places. Another learned potential climbed from 32 copies of the lowest tops. DFT tried 4 of the lowest paths, and a lower one may exist. Moves between sites and conformers are taken to be faster than the step. One calculator jumped between all these structures, which is the likely cause of any warning on its trajectory's energy.", "known_errors": ["Against 15 barriers of small molecules on Ru, Rh, Ir and NiAl, derived from measurements (three are those of functionals that match molecular beams, one of them RPBE), the mean absolute error was 0.41 eV (46% of the mean size) in rev-vdW-DF2, 0.50 (55%) in r²SCAN+rVV10, 0.35 (39%) in optB88-vdW and 0.16 (18%) in RPBE. On average rev-vdW-DF2 put the 7 from the gas 0.56 eV (77%) too low, the 5 splittings on the surface 0.29 eV (31%) too low and the 3 recombinations 0.28 eV (22%) too high. In rev-vdW-DF2, 29 differences between them of over 0.2 eV (0.87 on average) were 58% off, and 86% had the right sign. So rev-vdW-DF2 missed our pass mark (0.2 eV and 25%, with differences under 50% off and 85% right in sign). RPBE met it. Trends between faces are barely tested. No measured case had a halogen, a precursor or a large ligand, or was on Mo or a silicide.", "A random 162 steps were searched again on PET-MAD alone, about three times as hard and from another seed. In rev-vdW-DF2 its top was over 0.1 eV lower (about 14% of a typical barrier) in 24, and that much higher in 11. Only 10 of the lower ones were converged saddles that lead to the products, and those were at most 0.5 eV lower.", "As a test of the program alone, VASP made r²SCAN+rVV10 single points on the same structures for 1099 steps of smaller fragments without spin. Its barriers differed from our DFT code's by a mean 0.004 eV (0.6% of their mean size), and by at most 0.03."], "outcome": "The top is a saddle that was converged on DFT's forces, with a negative curvature along its mode. DFT relaxations from its two sides gave the structures before and after it. Those could stop at 0.05 eV/Å, so either may be a shelf and no true minimum.", "top_above_the_reactants_eV": {"rev-vdW-DF2": 0.8, "r²SCAN+rVV10": 0.88, "optB88-vdW": 0.83, "RPBE": 0.82, "range": "0.08 eV, 10% of their mean size (0.08 eV without RPBE)"}, "reaction_energy_eV": {"rev-vdW-DF2": 0.16, "r²SCAN+rVV10": 0.13, "optB88-vdW": 0.1, "RPBE": 0.25, "range": "0.15 eV, 94% of their mean size (0.06 eV without RPBE)", "signs": "agree"}, "rates": {"about": "By transition-state theory, at kT/h over the highest in free energy of the top and the two sides, with no tunnelling, diffusion or count of equivalent paths. Where two fragments meet, a constant is per site, and is to be multiplied by both coverages. The adsorbate's atoms vibrate harmonically on a rigid slab, with imaginary modes and those under 50 cm⁻¹ raised to that, which understates the entropy of what is loosely bound.", "°C": [200, 300, 400], "forward": {"rev-vdW-DF2_zero_point_change_to_the_top_eV": -0.12, "rev-vdW-DF2_prefactor_over_the_top_at_300_°C_per_s": "7.2e+12", "log10_rate_constant_per_s": {"rev-vdW-DF2": [5.6, 6.9, 7.9], "r²SCAN+rVV10": [4.8, 6.2, 7.3], "optB88-vdW": [5.3, 6.6, 7.6], "RPBE": [5.4, 6.7, 7.7], "range": [0.8, 0.7, 0.6], "range_without_RPBE": [0.8, 0.7, 0.6]}}, "backward": {"rev-vdW-DF2_zero_point_change_to_the_top_eV": -0.05, "rev-vdW-DF2_prefactor_over_the_top_at_300_°C_per_s": "1.1e+13", "log10_rate_constant_per_s": {"rev-vdW-DF2": [6.7, 7.8, 8.7], "r²SCAN+rVV10": [5.5, 6.8, 7.8], "optB88-vdW": [5.7, 7.0, 8.0], "RPBE": [7.4, 8.4, 9.2], "range": [1.9, 1.6, 1.4], "range_without_RPBE": [1.2, 1.0, 0.9]}}}, "in_rev-vdW-DF2": {"apart": {"CH2*": "C to 1 Si and 2 Ti; H to 1 Ti", "CH*": "C to 2 Si and 2 Ti", "H*": "H to 2 Ti"}, "along_the_path": {"before": {"eV_against_the_top_on_the_structures_mesh": -0.81, "parting_C1–H2_Å": 1.12, "bonded": "C to 1 Si and 2 Ti; H to 1 Ti"}, "top": {"eV_against_the_top_on_the_structures_mesh": 0.0, "parting_C1–H2_Å": 1.66, "bonded": "C to 1 Si and 2 Ti; H to 1 Ti"}, "after": {"eV_against_the_top_on_the_structures_mesh": -0.47, "parting_C1–H2_Å": 2.64, "bonded": "C to 1 Si and 2 Ti; H to 1 Si and 1 Ti"}}, "at_the_top": {"bonds_to_the_slab_Å": {"C1–Si(s)": [1.87], "C1–Ti(s)": [2.11, 2.2], "H2–Ti(s)": [1.79]}, "own_bonds_Å": {"C1–H3": 1.1}, "bader_charge_e": -1.52, "bader_charges_e": {"C1": -1.4, "H2": -0.17, "H3": 0.05}, "work_function_eV": {"clean": 4.38, "with_it": 4.28}, "d_band_centre_of_the_bonded_atoms_when_clean_eV": 1.09, "largest_move_of_a_slab_atom_Å": 0.17, "wavenumbers_cm-1": "1079i 328 389 518 629 654 844 1577 3001", "structure_Å": "C1 0.00 0.00 1.04; H2 -0.86 -1.42 1.05; H3 -0.03 0.08 2.13; Ti(s) -0.17 -1.32 -0.60; Ti(s) -1.10 1.58 -0.03; Si(s) 1.50 0.54 0.06"}}, "run_times": ["a search for a fragment's poses with the learned potential PET-MAD (75 atoms): 121 s on 16 vCPUs (AMD EPYC).", "a search for a step's saddles with the learned potential PET-MAD (75 atoms): 620 s on 16 vCPUs (AMD EPYC).", "rev-vdW-DF2 search for a saddle and its ends in our DFT code, with the learned potential PET-MAD choosing the steps, 2 runs (75 atoms): 231 to 1,097 s each on 16 vCPUs (AMD EPYC, Intel Xeon).", "rev-vdW-DF2 relaxation of a slab in our DFT code (72 atoms): 31 s on 16 vCPUs (AMD EPYC).", "rev-vdW-DF2 single point on a slab in our DFT code, with a search for lower electronic states, 3 runs (72 to 75 atoms): 17 to 209 s each on 16 vCPUs (AMD EPYC, Intel Xeon).", "r²SCAN+rVV10 single point on a slab in our DFT code, with a search for lower electronic states, 2 runs (72 to 75 atoms): 97 to 192 s each on 16 vCPUs (AMD EPYC, Intel Xeon).", "optB88-vdW single point on a slab in our DFT code, with a search for lower electronic states, 2 runs (72 to 75 atoms): 33 to 41 s each on 16 vCPUs (AMD EPYC, Intel Xeon).", "RPBE single point on a slab in our DFT code, with a search for lower electronic states, 2 runs (72 to 75 atoms): 38 to 51 s each on 16 vCPUs (Intel Xeon).", "searches for saddles and their ends with a learned potential, and not DFT (75 atoms): 9 s on one shared H100.", "rev-vdW-DF2 force constants of an adsorbate by finite differences in our DFT code (75 atoms): 335 s on 16 vCPUs (Intel Xeon)."]}